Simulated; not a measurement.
{"formula": "Ca2Cu5Au12", "space_group": "R-3m", "property": "optical response and colour of a metal", "method": {"name": "r²SCAN", "program": "dft", "known_error": "In our tests on 21 metals, its reflectance near 633 nm missed the measured one by 4 percentage points in the median, but by 19 to 28 in copper, TiN and AuAl₂, and in an earlier test by 38 in VN."}, "notes": ["The spectrum is that of independent particles, without local fields or spin–orbit coupling. The free electrons' damping isn't calculated, but taken as 0.1 eV. The transitions between bands are smeared by 0.1 eV, and their lifetimes, which would smooth peaks and dips, are left out.", "A reflectance is a flat surface's at normal incidence, and the colour is that of its mirror reflection in daylight. They and ε are means over polarisations. The film is free-standing and has that mean ε, and the sunlight is AM1.5G. The sphere is far smaller than the wavelength, and a value for a range is a mean over photon energy.", "r²SCAN puts the filled d bands of Cu and Au too high, so any transitions from them begin too low, in a true metal by some tenths of an eV.", "The lowest plasmon is taken as the first energy at which ε₁ rises through zero with an ε₂ under 2, or under 5 if that zero is sharp."], "values": {"unscreened_plasma_energy_of_free_electrons_eV": 5.59, "least_unscreened_plasma_energy_over_polarisations_eV": 4.78, "polarisation_of_plasmon_and_onset": "along c", "lowest_plasmon_eV": null, "interband_onset_eV": null, "reflectance_percent": {"450 nm": 48, "550 nm": 58, "633 nm": 72, "650 nm": 74}, "permittivity_at_633_nm": {"ε1": -10, "ε2": 8.4}, "interband_ε2": {"0.5 eV": 89, "0.75 eV": 38, "1 eV": 23, "1.25 eV": 22, "1.5 eV": 17, "2 eV": 7.9, "3 eV": 8.8, "5 eV": 4.7}, "plasmonic_quality_−ε1/ε2_at_633_nm": 1.2, "colour_CIELAB": {"L*": 82, "a*": 5, "b*": 10, "C*": 12}, "sunlight_absorbed_by_an_opaque_piece_percent": 28, "daylight_through_a_10_nm_film_percent": 41, "width_of_hyperbolic_range_eV": 0.0, "absorption_of_a_small_sphere_in_water_um2_per_um3": {"400 to 700 nm": 27, "700 to 1350 nm": 3.1}, "mean_interband_ε2_from_800_to_2500_nm": 32}, "structure": {"cell": {"a": 9.215, "c": 13.81}, "sites": [["Ca", "6c", 0, 0, 0.3406], ["Cu", "6c", 0, 0, 0.0922], ["Cu", "9d", 0.5, 0, 0.5], ["Au", "18f", 0.3039, 0, 0], ["Au", "18h", 0.1554, 0.8446, 0.1797]], "relaxed_in": "r²SCAN", "starting_structure": "a calculated one from the Alexandria database"}, "ground_state": {"method": "r²SCAN", "program": "dft", "energy_above_hull_meV_per_atom": 44, "magnetic_order": "none"}, "notes_on_the_results": {"notes": ["The free electrons' plasma energy is 5.59 eV (4.8 across c and 6.9 along c). The plasmon is given for light polarised along c, where the crystal conducts best. That polarisation's ε₁ first rises through zero at 6.61 eV, but with an ε₂ of 2.6 that is too damped to count as a plasmon. With such a loss a zero counts only if its width is under a fifth of its energy, and this one's width is 3.96 eV. That polarisation has no plasmon up to 22 eV.", "For light polarised along c, the ε₂ of the transitions between bands is already over 1 at 0.3 eV, the lowest energy that is looked at, so no onset is given.", "At 633 nm, depending on the polarisation, it reflects 69% across c and 77% along c, a contrast of 8 points.", "The absorption of a small sphere of it in water has no strong, clear peak between 0.5 and 5 eV, but rises to 89 μm² per μm³ by 5 eV. The sphere's plasmon needs ε₁ near −3.5 and a small ε₂.", "From 6.52 eV to 6.61 eV, ε₁ is negative for one polarisation and positive for another. But to count as hyperbolic it has to be larger in size than ε₂ in both, and no such range is 0.05 eV wide. Within that stretch it comes nearest at 6.57 eV, where ε is 0.06 + 3.2i across c and −0.06 + 2.7i along c."]}, "run_times": {"this_property": ["r²SCAN single point with independent-particle optics (19 atoms, 6×6×6 k-mesh, 283 bands, k·p interpolation between the k-points): 2.2 min on 16 vCPUs (Intel Xeon)."]}}